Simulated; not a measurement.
{"formula": "ScZrAl2", "space_group": "P4/mmm", "property": "plasma frequency and Fermi velocity", "method": {"name": "r²SCAN", "program": "The DFT code and BoltzTraP2 26.3.1", "known_error": "In our tests on 28 metals, its plasma frequencies missed the measured ones by 13% in the median and were mostly too high, most of all in the magnets Fe and FeSn, at 1.7 and 2.6 times the measured."}, "notes": ["BoltzTraP2 interpolated the bands from 330 irreducible k-points. The sums over the Fermi surface are at 300 K, without spin–orbit coupling. The plasma frequency is Drude's, unscreened. All electrons are taken to have one mean free path λ, which isn't calculated. Correlations that make electrons heavier are left out.", "These are the figures of the magnetic order that is given, and can change much with that order."], "caution": "The crystal's structure or ground state is in some doubt; see the notes after the results.", "values": {"plasma_frequency_eV": 4.33, "rms_fermi_velocity_1e5_m_per_s": 4.25, "resistivity_times_mean_free_path_1e-16_ohm_m2": 12.7, "lowest_plasma_frequency_eV": 3.76, "highest_plasma_frequency_eV": 4.59, "resistivity_times_mean_free_path_along_best_axis_1e-16_ohm_m2": 11.3, "resistivity_times_mean_free_path_along_worst_axis_1e-16_ohm_m2": 17.0}, "structure": {"cell": {"a": 3.035, "c": 8.38}, "sites": [["Sc", "1a", 0, 0, 0], ["Zr", "1b", 0, 0, 0.5], ["Al", "2h", 0.5, 0.5, 0.2511]], "relaxed_in": "r²SCAN", "starting_structure": "a calculated one from the Alexandria database"}, "ground_state": {"method": "r²SCAN", "program": "dft", "energy_above_hull_meV_per_atom": 39, "magnetic_order": "antiferromagnetic", "kind_of_order_is_decided_in_this_method": false}, "notes_on_the_results": {"notes": ["The plasma frequency is 4.59 eV in the ab plane and 3.76 along c, with a root mean square of 4.33. On their own k-mesh, these sums have 0.77 states per eV and atom at the Fermi level.", "The resistivity times λ is 11.3 × 10⁻¹⁶ Ω m² in the ab plane and 17.0 along c, with a harmonic mean of 12.7.", "The remaining notes are on the crystal's structure and ground state.", "The magnetic order is undecided, since the lowest states are too close to rank with confidence. DFT often gives a metal weak moments that the real one lacks, so this one's may not be real."]}, "run_times": {"this_property": ["r²SCAN single point with band energies, 5 runs (8 atoms, 1,352 k-points, spin-polarised): from 17 s (bands at 63 k-points) to 29 s (bands at 320 k-points) on 16 vCPUs (AMD EPYC), summing to 1.9 min.", "BoltzTraP2, band interpolation and Boltzmann transport, 3 runs (8 atoms): from 7 s (14 bands, 63 irreducible k-points) to 10 s (18 bands, 330 irreducible k-points) on 4 vCPUs (Intel Xeon), summing to 27 s.", "Together these used 32 vCPU-minutes."]}}